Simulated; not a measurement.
{"formula": "CsK3H4", "space_group": "I4/mmm", "property": "spin–orbit splittings at the band edges", "method": {"name": "r²SCAN with spin–orbit coupling", "program": "dft", "known_error": "In our tests on 11 semiconductors with no atom heavier than tellurium, r²SCAN's split-off energies were typically 5% under the measured ones (in Carrier and Wei, arXiv:cond-mat/0403409), while its gaps are usually too narrow, and its spin splittings have had only one test against measurement (Sakano et al., arXiv:1205.3005)."}, "notes": ["The bands, and so the gap, were made self-consistent with spin–orbit coupling, with no atom moved.", "The crystal has an inversion, which with time reversal keeps every level twofold, so no band's spins are split.", "Coordinates of k are in the reciprocal axes of the conventional cell.", "The remaining notes are on the crystal's structure and ground state.", "The gap in r²SCAN+rVV10 is typically 20 to 30% too narrow, by our tests."], "values": {"r²SCAN_gap_without_the_coupling_eV": 2.92, "r²SCAN_gap_with_the_coupling_eV": 2.9, "valence_top_at": "zone-boundary point k = (0.5, 0.5, 0)", "conduction_bottom_at": "zone-boundary point k = (0.5, 0.5, 0)", "valence_spin_splitting_meV": 0, "valence_spin_splitting_coefficient_α_eV_Å": 0, "conduction_spin_splitting_meV": 0, "conduction_spin_splitting_coefficient_α_eV_Å": 0}, "structure": {"cell": {"a": 5.863, "c": 11.574}, "sites": [["Cs", "2a", 0, 0, 0], ["K", "2b", 0, 0, 0.5], ["K", "4d", 0, 0.5, 0.25], ["H", "4c", 0, 0.5, 0], ["H", "4e", 0, 0, 0.267]], "relaxed_in": "r²SCAN+rVV10", "starting_structure": "a calculated one from the Alexandria database"}, "ground_state": {"method": "r²SCAN+rVV10", "program": "dft", "energy_above_hull_meV_per_atom": 31, "magnetic_order": "none"}, "notes_on_the_results": {"notes": ["Without the coupling, neither edge is a threefold level that lies clear of the other bands, so no split-off energy is given."]}, "run_times": {"this_property": ["r²SCAN single point, 2 runs (8 atoms): 7 s (75 k-points) and 11 s (200 k-points) on 4 vCPUs (Intel Xeon).", "r²SCAN single point with band energies, 3 runs (8 atoms, 75 k-points): from 6 s (bands at 10 k-points) to 8 s (bands at 13 k-points) on 4 vCPUs, summing to 22 s.", "r²SCAN+SOC single point with band energies (8 atoms, 75 k-points, with a search for the band edges over many further k-points): 7 s on 16 vCPUs (Intel Xeon).", "Together these used 4.5 vCPU-minutes."]}}